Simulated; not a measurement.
{"material": "amorphous SiO₂/largely crystalline HfO₂ with an oxide layer of U", "family": "dipole layers between amorphous silica and largely crystalline hafnia", "design": {"dopant": "U", "codopant": null, "share": 50}, "added_cations_1e14_per_cm2": {"U": 7.26}, "method": "Learned potentials made this structure. NEP89 quenched the two films, and PET-MAD relaxed them, and then, with every mass set to 25 u, melted the middle of the stack at 5000 K, held it at 3200 K for 4.5 ps, cooled it to 1400 K in 9 ps and then to 100 K, and relaxed it. r²SCAN at 500 eV (PAW, Γ point, dipole correction) then relaxed it for up to 12 steps, towards 0.12 eV/Å. Atoms tagged 0 stayed where the potentials put them, and those tagged 2 moved as one body. The undoped stacks' and crystalline oxides' values were calculated beforehand in the DFT code, with the same PAW files. A threshold shift is the vacuum step of a blank, which is the same stack with a layer of HfO₂, less this stack's.", "check_against_measurements": "This method missed its check: for six elements, differences between mean shifts were 0.32 V off, where 0.25 was allowed and predicting no change gives 0.44. That supports a large change's direction, and not its size. The other quantities are unchecked. No measured shift was compared for U.", "limits": "There is no silicon channel, gate metal or fixed charge, and the layer was put at the interface by hand. The potentials have no explicit long-range electrostatics. PET-MAD's energies favour large dipoles more than r²SCAN's do, so it probably exaggerates differences between layers. The slab's free faces can set its gap. The melt's height is fixed by an assumed volume for each oxide, which the added thickness mostly repeats.", "note": "This is one small glass. Its step scatters from glass to glass by 0.6 to 1.2 V, depending on the layer, so only the mean of many is a prediction. A state's shares are as the DFT code divides it among the atoms, and another division would give other shares.", "zero_of_the_shifts": "The blank only adds HfO₂ to HfO₂, which should shift nothing, yet its vacuum step lies 0.26 ± 0.05 V from that of the stack with no layer, for an unknown cause. So the zero of these shifts is unsure by about that much, and those from the blank were mostly more negative than the measured ones.", "threshold_shift_of_all_cells_V": {"mean": -0.264, "standard_error": 0.067, "cells": 119, "mean_from_the_stack_with_no_layer": -0.005}, "r2SCAN": {"vacuum_step_hafnia_less_silica_eV": -2.628, "slab_gap_eV": 1.426, "highest_filled_state_shares": {"O": 0.81, "Si": 0.01, "Hf": 0.01, "U": 0.18}, "lowest_empty_state_shares": {"O": 0.14, "Si": 0.0, "Hf": 0.01, "U": 0.85}, "threshold_shift_V": 1.457, "largest_force_left_eV_per_angstrom": 0.232, "dopants": {"U": {"effective_coordination_number": 5.01, "oxygen_bond_angstrom": 2.051, "share_of_its_oxygens_on_Si": 0.12, "share_of_its_oxygens_on_Hf": 0.59}}, "Si_O_Si_bridges": 46, "oxygens_on_one_Si": 4, "O_O_bonds": 0}, "structure_from_the_learned_potentials": {"cell_angstrom": [10.5, 10.5, 30.0], "elements": "O O O O O Si Si O O O O O O O Si O O Si O O O Si Si Si Si O O Si O O O Si O Si O O O O O O O Si O O O Si O Si O O Si Si O O Si O Si O O Si Si O O O Si O Si O O Si O Si Hf Hf Hf Hf Hf O O O O Hf O O Hf O Hf Hf Hf O O O O Hf O Hf O O O O O O O O O O O O O O O Hf Hf O Hf O Hf O O O Hf O Hf O O O O Hf O Hf O Hf Hf Hf O O O O O O O O O Hf O U O O U O O O O O O U O O O O U O U U O O O U O O O O O O O U", "tags": "11101111001111100001111010001011000001101101100001000001001011000110000121212121212221212211122211122221221121121221221211112211111121221221221111111111111111111111111111111111", "positions_angstrom": [[2.792, 7.522, 13.048], [2.299, 7.755, 10.339], [2.261, 4.417, 9.654], [6.349, 4.383, 5.494], [6.845, 9.05, 8.881], [3.069, 6.941, 11.58], [1.946, 4.038, 11.191], [4.611, 7.201, 11.111], [3.03, 7.819, 5.847], [0.044, 4.913, 8.225], [10.425, 0.113, 9.913], [8.176, 3.798, 11.732], [7.981, 10.44, 10.73], [6.178, 5.24, 11.318], [3.275, 1.235, 10.745], [4.617, 9.996, 6.015], [5.6, 1.878, 5.501], [1.66, 4.864, 8.281], [2.139, 3.711, 7.249], [2.721, 5.327, 11.838], [7.183, 7.837, 11.189], [6.64, 3.708, 11.237], [2.491, 8.969, 9.236], [7.954, 4.515, 5.759], [6.074, 6.704, 10.696], [3.749, 8.804, 8.196], [10.024, 2.492, 7.18], [2.183, 3.877, 5.628], [6.45, 3.023, 9.76], [4.959, 3.397, 7.574], [2.31, 2.437, 11.32], [9.564, 3.242, 11.157], [3.728, 3.622, 5.198], [8.817, 10.15, 5.895], [9.662, 0.844, 5.163], [1.021, 2.878, 5.033], [1.15, 9.013, 8.193], [5.754, 2.891, 12.298], [6.357, 6.527, 9.097], [2.187, 6.271, 7.686], [0.344, 4.168, 11.474], [5.317, 1.48, 12.953], [5.723, 0.973, 7.973], [9.279, 8.454, 9.554], [9.504, 9.909, 12.645], [6.803, 7.678, 8.046], [1.872, 5.429, 5.219], [10.202, 9.527, 8.677], [5.679, 7.827, 6.877], [2.66, 10.376, 10.076], [5.149, 3.364, 5.946], [10.038, 2.383, 5.552], [9.385, 9.998, 7.396], [8.171, 4.303, 7.374], [5.798, 0.552, 6.391], [4.062, 2.024, 9.599], [9.48, 3.697, 8.122], [8.848, 3.365, 5.012], [9.775, 1.781, 11.785], [4.233, 8.568, 6.682], [7.83, 8.941, 10.16], [9.295, 3.074, 9.569], [7.244, 10.468, 6.012], [8.555, 5.945, 5.242], [9.135, 7.288, 5.961], [6.718, 0.573, 13.106], [5.356, 2.358, 8.744], [8.223, 7.359, 7.32], [0.26, 7.228, 6.139], [1.817, 6.752, 6.175], [8.934, 8.699, 5.16], [9.501, 0.292, 11.266], [0.997, 1.32, 24.551], [5.163, 4.772, 20.856], [3.592, 3.07, 23.466], [7.946, 10.077, 19.199], [8.84, 6.57, 23.443], [0.911, 7.912, 15.178], [2.475, 4.819, 23.171], [3.846, 6.612, 21.235], [7.72, 4.821, 23.158], [10.242, 4.662, 20.836], [4.962, 3.074, 24.94], [7.404, 10.064, 24.976], [6.256, 1.318, 24.562], [9.087, 1.422, 19.203], [3.592, 6.572, 23.464], [4.978, 1.406, 20.838], [8.838, 10.07, 23.442], [2.149, 3.068, 24.988], [1.502, 7.476, 20.298], [9.293, 6.55, 21.268], [9.025, 10.113, 21.25], [6.257, 4.82, 24.56], [10.207, 3.07, 24.918], [1.001, 4.818, 24.553], [7.345, 4.5, 16.049], [3.706, 4.76, 19.432], [1.03, 10.146, 20.758], [5.002, 1.326, 22.981], [5.002, 8.32, 22.98], [7.406, 6.57, 24.974], [2.147, 6.57, 24.98], [3.662, 8.293, 15.833], [7.721, 8.319, 23.156], [10.249, 1.323, 22.962], [1.047, 5.086, 19.308], [3.908, 5.26, 14.916], [10.25, 8.324, 22.963], [8.854, 8.613, 15.103], [6.293, 3.144, 21.051], [6.258, 8.318, 24.558], [7.613, 2.962, 19.546], [7.405, 3.071, 24.976], [1.001, 8.321, 24.551], [4.694, 1.736, 14.407], [3.59, 10.073, 23.463], [4.961, 10.073, 24.935], [7.417, 1.431, 15.564], [2.146, 10.071, 24.984], [0.467, 4.847, 17.232], [6.373, 6.407, 21.1], [2.516, 3.038, 19.374], [9.882, 0.749, 15.272], [10.208, 6.571, 24.918], [4.961, 6.572, 24.94], [9.071, 10.028, 17.419], [5.175, 8.27, 20.883], [1.068, 1.585, 18.73], [10.387, 8.551, 20.9], [9.042, 3.035, 21.305], [7.711, 6.552, 19.614], [8.838, 3.071, 23.443], [10.453, 1.293, 20.742], [2.474, 1.322, 23.168], [10.249, 4.818, 22.965], [1.318, 5.17, 15.408], [2.476, 8.324, 23.17], [5.0, 4.825, 22.98], [9.942, 3.2, 16.955], [10.205, 10.076, 24.917], [7.72, 1.32, 23.165], [2.05, 3.217, 13.788], [5.456, 8.402, 16.902], [3.922, 1.708, 19.208], [2.578, 6.832, 15.106], [4.531, 3.265, 16.529], [6.694, 2.395, 17.883], [5.813, 1.125, 16.481], [6.413, 4.82, 19.087], [6.758, 0.932, 20.121], [9.535, 6.477, 16.968], [3.76, 3.112, 21.368], [9.334, 8.199, 19.176], [6.994, 8.576, 20.21], [10.286, 8.235, 17.006], [4.255, 10.041, 21.323], [1.628, 6.85, 17.44], [6.776, 7.139, 17.945], [4.276, 0.752, 11.939], [0.1, 1.222, 16.971], [1.027, 9.632, 17.232], [5.898, 5.276, 16.754], [3.022, 3.229, 15.295], [6.313, 9.594, 15.364], [1.891, 1.612, 15.966], [1.076, 3.013, 20.875], [8.03, 10.018, 14.228], [8.882, 4.731, 19.353], [5.999, 6.918, 15.6], [4.272, 0.23, 16.828], [6.434, 9.909, 17.897], [2.161, 3.788, 17.462], [4.281, 6.193, 17.409], [4.246, 8.16, 19.036], [2.815, 6.629, 19.136]]}, "structure_after_r2SCAN": {"cell_angstrom": [10.5, 10.5, 30.0], "elements": "O O O O O Si Si O O O O O O O Si O O Si O O O Si Si Si Si O O Si O O O Si O Si O O O O O O O Si O O O Si O Si O O Si Si O O Si O Si O O Si Si O O O Si O Si O O Si O Si Hf Hf Hf Hf Hf O O O O Hf O O Hf O Hf Hf Hf O O O O Hf O Hf O O O O O O O O O O O O O O O Hf Hf O Hf O Hf O O O Hf O Hf O O O O Hf O Hf O Hf Hf Hf O O O O O O O O O Hf O U O O U O O O O O O U O O O O U O U U O O O U O O O O O O O U", "tags": "11101111001111100001111010001011000001101101100001000001001011000110000121212121212221212211122211122221221121121221221211112211111121221221221111111111111111111111111111111111", "positions_angstrom": [[2.926, 7.561, 12.994], [2.282, 7.78, 10.323], [2.255, 4.413, 9.655], [6.349, 4.383, 5.494], [6.849, 9.034, 8.899], [3.106, 6.958, 11.489], [1.949, 4.049, 11.194], [4.631, 7.234, 11.028], [3.03, 7.819, 5.847], [0.044, 4.913, 8.225], [10.429, 0.14, 9.9], [8.182, 3.903, 11.704], [7.995, 10.427, 10.704], [6.101, 5.224, 11.302], [3.283, 1.244, 10.77], [4.617, 9.996, 6.015], [5.6, 1.878, 5.501], [1.66, 4.864, 8.281], [2.139, 3.711, 7.249], [2.723, 5.379, 11.792], [7.22, 7.779, 11.161], [6.65, 3.72, 11.207], [2.493, 8.995, 9.22], [7.954, 4.515, 5.759], [6.093, 6.686, 10.659], [3.749, 8.804, 8.196], [10.024, 2.492, 7.18], [2.183, 3.877, 5.628], [6.494, 3.032, 9.733], [4.959, 3.397, 7.574], [2.27, 2.433, 11.283], [9.556, 3.293, 11.153], [3.728, 3.622, 5.198], [8.817, 10.15, 5.895], [9.662, 0.844, 5.163], [1.021, 2.878, 5.033], [1.15, 9.013, 8.193], [5.819, 2.86, 12.278], [6.368, 6.495, 9.066], [2.187, 6.271, 7.686], [0.352, 4.184, 11.506], [5.407, 1.442, 12.945], [5.723, 0.973, 7.973], [9.303, 8.451, 9.564], [9.531, 10.011, 12.654], [6.803, 7.678, 8.046], [1.872, 5.429, 5.219], [10.202, 9.527, 8.677], [5.679, 7.827, 6.877], [2.683, 10.388, 10.081], [5.149, 3.364, 5.946], [10.038, 2.383, 5.552], [9.385, 9.998, 7.396], [8.171, 4.303, 7.374], [5.798, 0.552, 6.391], [4.124, 2.032, 9.664], [9.48, 3.697, 8.122], [8.848, 3.365, 5.012], [9.692, 1.824, 11.794], [4.233, 8.568, 6.682], [7.848, 8.916, 10.166], [9.317, 3.078, 9.574], [7.244, 10.468, 6.012], [8.555, 5.945, 5.242], [9.135, 7.288, 5.961], [6.715, 0.468, 13.033], [5.375, 2.362, 8.743], [8.223, 7.359, 7.32], [0.26, 7.228, 6.139], [1.817, 6.752, 6.175], [8.934, 8.699, 5.16], [9.489, 0.334, 11.23], [1.474, 1.578, 24.269], [5.657, 5.025, 20.547], [4.069, 3.328, 23.184], [8.35, 10.342, 18.981], [9.317, 6.828, 23.161], [1.14, 8.195, 15.007], [2.953, 5.077, 22.888], [4.312, 6.847, 20.929], [8.198, 5.079, 22.876], [10.759, 4.921, 20.592], [5.44, 3.332, 24.658], [7.882, 10.322, 24.694], [6.734, 1.576, 24.28], [9.635, 1.64, 18.917], [4.07, 6.83, 23.181], [5.502, 1.67, 20.572], [9.315, 10.328, 23.16], [2.626, 3.326, 24.705], [1.906, 7.579, 20.226], [9.718, 6.784, 20.977], [9.506, 10.371, 20.959], [6.734, 5.078, 24.278], [10.684, 3.328, 24.636], [1.479, 5.075, 24.271], [7.448, 4.675, 15.622], [4.235, 5.027, 19.072], [1.512, 10.324, 20.517], [5.479, 1.584, 22.699], [5.48, 8.578, 22.697], [7.883, 6.828, 24.692], [2.625, 6.828, 24.698], [3.953, 8.579, 15.459], [8.199, 8.577, 22.873], [10.726, 1.581, 22.679], [1.613, 5.286, 19.1], [4.307, 5.373, 14.798], [10.727, 8.582, 22.681], [9.027, 8.711, 14.994], [6.792, 3.421, 20.828], [6.736, 8.575, 24.276], [8.142, 3.236, 19.333], [7.882, 3.329, 24.694], [1.478, 8.579, 24.268], [4.878, 1.836, 14.451], [4.068, 10.331, 23.18], [5.438, 10.331, 24.652], [7.623, 1.646, 15.218], [2.624, 10.328, 24.702], [0.72, 5.107, 17.144], [6.829, 6.656, 20.784], [3.017, 3.271, 19.11], [10.258, 0.977, 15.092], [10.685, 6.829, 24.635], [5.438, 6.83, 24.657], [9.201, 10.301, 17.078], [5.635, 8.526, 20.605], [1.629, 1.791, 18.611], [10.809, 8.773, 20.612], [9.526, 3.317, 21.003], [8.168, 6.807, 19.283], [9.316, 3.329, 23.161], [10.999, 1.511, 20.47], [2.951, 1.58, 22.886], [10.727, 5.076, 22.683], [1.668, 5.459, 15.285], [2.954, 8.582, 22.888], [5.477, 5.083, 22.698], [10.342, 3.403, 16.713], [10.682, 10.334, 24.634], [8.198, 1.577, 22.883], [2.425, 3.448, 13.608], [5.646, 8.705, 16.823], [4.58, 2.039, 18.835], [2.874, 7.074, 15.022], [4.936, 3.485, 16.48], [7.283, 2.472, 17.621], [5.974, 1.402, 16.609], [6.997, 4.994, 18.842], [7.339, 1.277, 19.974], [9.797, 6.601, 16.781], [4.24, 3.344, 21.047], [9.735, 8.458, 18.867], [7.484, 8.818, 20.018], [10.397, 8.496, 16.606], [4.761, 10.319, 21.038], [1.85, 7.165, 17.306], [7.017, 7.426, 17.775], [4.217, 0.798, 12.036], [0.494, 1.44, 16.83], [1.206, 9.926, 17.068], [6.084, 5.533, 16.39], [3.341, 3.448, 15.157], [6.673, 9.866, 15.521], [2.221, 1.798, 15.796], [1.579, 3.28, 20.658], [8.316, 10.48, 14.353], [9.521, 4.968, 18.982], [6.275, 7.204, 15.428], [4.522, 0.249, 16.675], [6.587, 10.228, 17.979], [2.506, 4.002, 17.226], [4.426, 6.662, 17.114], [4.554, 8.483, 18.841], [3.19, 6.874, 18.914]]}, "run_times": ["melt and quench of 2 cells with the learned potential PET-MAD, 64 runs (176 atoms): 2,322 to 5,152 s each on 4 vCPUs (AMD EPYC, Intel Xeon).", "r²SCAN relaxation, 127 runs (176 atoms): 468 to 9,899 s each on 16 vCPUs (AMD EPYC, Intel Xeon).", "HSE06 single point, 4 runs (176 atoms): 691 to 1,403 s each on 16 vCPUs (AMD EPYC, Intel Xeon)."]}